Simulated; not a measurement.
{"formula": "La2Zn6Ge3", "space_group": "P-62m", "property": "dilute substitutional solute", "of": {"solute": "Hf"}, "method": {"name": "r²SCAN supercell, relaxed in a fixed cell and corrected for its strain", "program": "dft", "known_error": "In pure non-magnetic metals, plain r²SCAN missed 22 measured heats of solution by 0.13 eV on average and up to 0.5, 32 changes of volume by 0.6 Å³ and up to 3.8, with transition metals' the worst, and 18 bindings with a vacancy by 0.07 eV and up to 0.2, and all three heats at saturation were 0.3 to 0.7 eV too high; no compound was checked."}, "notes": ["One atom of Hf took the place of one of La or Zn or Ge in a supercell of 66 atoms that repeats every 11.3 Å, and the atoms were relaxed in the fixed cell. Each of four unlike sites was calculated.", "An element's sites are numbered in the order in which the structure lists them."], "values": {"replaces": "La", "heat_of_solution_from_its_element_eV": 0.24, "chemical_potential_of_the_replaced_atom_for_that_heat_from_its_element_eV": -2.62, "replaces_at_saturation": "Zn", "site_at_saturation": ["Zn", "3g", 0.7111, 0, 0.5], "heat_of_solution_at_saturation_eV": 1.67, "change_of_volume_Å3_per_solute_atom": -15.6}, "structure": {"cell": {"a": 7.673, "c": 4.136}, "sites": [["La", "2c", "1/3", "2/3", 0], ["Zn", "3f", 0.1873, 0, 0], ["Zn", "3g", 0.7111, 0, 0.5], ["Ge", "3g", 0.377, 0, 0.5]], "relaxed_in": "r²SCAN", "starting_structure": "a measured one from the Crystallography Open Database"}, "ground_state": {"method": "r²SCAN", "program": "dft", "energy_above_hull_meV_per_atom": 0, "magnetic_order": "none"}, "notes_on_the_results": {"notes": ["Its heat of solution on La is 0.24 eV, counted from hcp Hf (space group P6_3/mmc). That is for the growth of the host that favours the solute most, with a chemical potential, counted from the element at 0 K, of −2.62 eV for La, in equilibrium with elemental Ge and solid LaZn₁₃ from the Materials Project. The heat would be 0.52 eV on Zn2, 1.77 eV on Zn1 and 4.23 eV on Ge, in the growth that favours each. So those differences needn't be site preferences. The Hf prefers the site of La to that of Zn2 by 0.37 eV where the host is grown poorest in La, the site of Zn2 to that of La by 0.09 eV where it is poorest in Zn, and the site of Zn2 to that of La by 0.29 eV where it is poorest in Ge. At saturation the heat on Zn2 is 1.67 eV, with chemical potentials, counted from the elements at 0 K, of −1.12 eV for Hf and −0.13 eV for Zn, in equilibrium with solid Hf₅Ge₄ from the Materials Project, solid LaZn₃Ge from Alexandria and solid LaZnGe (structure by analogy). That heat depends on how stable solid LaZn₃Ge and solid LaZnGe really are, for which only a predicted structure was used. The higher the heat at saturation, the less dissolves.", "With the Hf on La, relaxing moves the nearest atoms: 6 Ge by 0.11 Å inwards on average; 9 Zn by 0.06 Å inwards on average. The Hf stays on the site, and as nearest neighbours has 6 Ge at 3.05 to 3.09 Å and 9 Zn at 3.19 to 3.40 Å. By the cell's stress and the host's bulk modulus, each atom of Hf would shrink the crystal by 15.6 Å³, or 81% of a mean atom's volume. For the fixed cell's strain, 0.03 eV has been taken off its energy there. For a large misfit, larger cells changed the heats by up to 0.2 eV in our three tests, and may change them by more. This state has no moments, and no run started with one on the solute.", "On Zn2 the Hf would change the volume by +10.3 Å³, and has 3 Ge at 2.67 Å and 4 Zn at 2.83 Å. On Zn1 it would change the volume by +15.6 Å³, and has 2 Ge at 2.57 Å and 6 Zn at 2.66 to 2.90 Å. On Ge it would change the volume by +14.7 Å³, and has 5 Zn at 2.62 to 2.70 Å and 2 La at 3.12 Å.", "No site between the atoms was calculated. Each cell was relaxed again after the Hf had been pushed 0.3 Å off its place, so that no symmetry could hold it. That gained no more than 0.02 eV. A lower form may still have been missed. Zero-point motion and the entropy of vibrations are left out."]}, "run_times": {"this_property": ["Choice of a supercell: 2 s on 16 vCPUs (AMD EPYC).", "r²SCAN single point, 3 runs (11 atoms, 750 k-points): 47 to 55 s each on 4 vCPUs, summing to 2.5 min.", "r²SCAN single point, 4 runs (66 atoms, 5×5×5 k-mesh): 2.3 to 5.2 min each on 16 vCPUs (AMD EPYC), summing to 15 min.", "r²SCAN relaxation in a fixed cell, 12 runs (66 atoms, 3×3×3 k-mesh): from 73 s (6 steps) to 3.8 min (7 steps) on 16 vCPUs (AMD EPYC), summing to 26 min.", "Together these used 11 vCPU-hours.", "Its runs, timed or not, include those on the perfect crystal, but not any shared ones behind its elements' energies and its competing phases."]}}